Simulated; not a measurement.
{"formula": "RbNbO3", "space_group": "P4mm", "property": "relaxed structure and formation energy", "method": {"name": "r²SCAN", "program": "dft", "known_error": "On oxides and halides in our tests, it missed measured formation enthalpies by 0.07 eV per atom and volumes by 1% on average. Its competing phases and elements may have used any of our builds. Put on one zero, their energies agreed within 0.13 meV per atom in nine of ten, but about one magnetic run in fifty ended in another state."}, "notes": ["The hull is built from a list of measured and predicted phases of these elements, in the same method. Most of those were relaxed by a learned potential and then loosely by DFT, which in a few left the potential's cell as it was.", "In our tests the cohesive energies of 22 transition metals missed by 0.4 eV per atom on average, and a compound carries its elements' errors in proportion.", "A label such as O1 counts that element's sites, in the structure's order.", "The measured crystal that matches it was made under high pressure, and may be only metastable at normal pressure.", "The formation energy is relative to bcc Rb, bcc Nb and O₂ molecules.", "A real form can lie above another if it is made at high pressure or temperature. DFT can also misrank two forms, as r²SCAN puts rutile above anatase, and hcp Co above bcc.", "The gap in r²SCAN is typically 20 to 30% too narrow, by our tests."], "caution": "Some of these results are doubtful; see the notes after them.", "values": {"formation_energy_eV_per_atom": -2.709, "energy_above_hull_meV_per_atom": 19, "cohesive_energy_eV_per_atom": 5.85, "band_gap_eV": 2.1, "gap_is_direct": false, "least_direct_gap_eV": 3.11, "density_g_per_cm3": 4.64, "volume_Å3_per_atom": 16.22, "magnetic_order": "none", "dimensions_of_bonding": 3, "is_polar": true, "nearest_neighbours_Å": {"Nb–O": 1.78, "Rb–O": 2.9}, "neighbours": {"Rb": "8 O (4 at 2.90 and 4 at 2.93 Å)", "Nb": "5 O (1 at 1.78 and 4 at 1.98 Å) [NbO₅ square pyramid]", "O1": "1 Nb at 1.78 Å and 4 Rb at 2.90 Å", "O2": "2 Nb at 1.98 Å (151° apart) and 2 Rb at 2.93 Å"}, "shortest_distances_of_other_pairs_Å": {"Rb–Nb": 3.83, "Rb–Rb": 3.84, "Nb–Nb": 3.84}, "lowest_mixture_of_other_formulas": [{"formula": "Rb3Nb5O14", "space_group": "P31m", "share_of_atoms": 0.733, "formation_energy_eV_per_atom": -2.782, "structure_is_by_analogy": true}, {"formula": "Rb3NbO4", "space_group": "Pnma", "share_of_atoms": 0.267, "formation_energy_eV_per_atom": -2.359, "structure_is_from": "Alexandria"}], "energy_above_that_mixture_meV_per_atom": -39}, "measured": ["Measured at 540 K: a = 4.009 Å and c = 4.315 Å (Fukuda and Yamaura, Journal of the Ceramic Society of Japan, 2023; COD 1568982). That crystal was made under high pressure. That crystal was hot, and may have another form when cold. The relaxed one has no thermal expansion. The relaxed volume is 16.9% larger. In the measured cell, the relaxed fractional coordinates put the farthest atom 0.32 Å from its measured place. One Rb atom's 4 nearest Nb in the measured crystal lie at a mean of 3.50 Å, and in the relaxed one the same atoms lie at a mean of 3.90 Å. One Rb atom's 12 nearest O in the measured crystal lie at a mean of 2.91 Å, and in the relaxed one the same atoms lie at a mean of 3.21 Å. Either the calculation or the measurement may be at fault, since published coordinates are often much less sure than the cell.", "Measured on RbNbO3 (P-1): volume 17.27 Å³/atom (diffraction).", "Measured on RbNbO3 (P-1): volume 17.24 Å³/atom (diffraction)."], "structure": {"cell": {"a": 3.837, "c": 5.506}, "sites": [["Rb", "1a", 0, 0, 0], ["Nb", "1b", 0.5, 0.5, 0.5083], ["O", "1b", 0.5, 0.5, 0.1854], ["O", "2c", 0.5, 0, 0.5974]], "relaxed_in": "r²SCAN", "before_relaxation": {"source": "a measured one from the Crystallography Open Database", "space_group": "P4mm", "cell": {"a": 4.009, "c": 4.315}, "sites": [["Rb", "1a", 0, 0, 0], ["Nb", "1b", 0.5, 0.5, 0.4749], ["O", "1b", 0.5, 0.5, 0.0491], ["O", "2c", 0.5, 0, 0.5258]]}}, "notes_on_the_results": {"notes": ["DFT reaches this structure both by itself and after a learned potential has taken the relaxation's first steps. No distortion of lower symmetry was looked for, except any that an order of spins or orbitals brings, so the crystal may be unstable against one.", "The crystal's relaxation moved far from the starting structure.", "Its volume ends 17% larger and its cell's c ends 28% longer than in the measured structure from which it began, which is beyond the usual error.", "Through its 5 O, Nb shares corners with 4 Nb (Nb–O–Nb 151°). That count leaves out Rb.", "The crystal lies 19 meV per atom above another structure of this formula, a measured one (COD 1530739) in space group P-1. That structure has a formation energy of −2.728 eV per atom and 17.5 Å³ per atom, and is listed with 20 atoms in its primitive cell. On its own mesh of k-points, that structure's gap is 4.0 eV in r²SCAN.", "No moments survive from a start with parallel spins.", "The band gap is indirect, from A to Γ. The least direct gap lies at Z."]}, "run_times": {"relaxation_and_ground_state": ["The learned potential PET-MAD, first guess at the structure, which DFT may not use (5 atoms): 16 s on 4 vCPUs (AMD EPYC).", "r²SCAN single point, 3 runs (5 atoms): from 6 s (490 k-points) to 7 s (128 k-points, spin-polarised) on 4 vCPUs (AMD EPYC), summing to 20 s.", "r²SCAN relaxation, 3 runs (5 atoms): from 5 s (72 k-points, 2 steps) to 11 s (5×5×5 k-mesh, 12 steps) on 4 vCPUs (AMD EPYC), summing to 23 s.", "r²SCAN single point with band energies, 6 runs (5 atoms, 100 k-points): from 4 s (bands at 19 k-points) to 8 s (bands at 88 k-points) on 4 vCPUs (AMD EPYC), summing to 28 s.", "Together these used 5.8 vCPU-minutes."]}}